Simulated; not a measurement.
{"property": "core-level binding energies and their shifts (XPS)", "surface": "bare GaN(10-10)", "species": "Sn(NMe2)4 (tetrakis(dimethylamido)tin), adsorbed whole. Its Sn is bonded to 1 N of the surface; 2 of its N are each bonded to 1 Ga of the surface.", "structure_from": "r²SCAN+rVV10 in our DFT code relaxed it, after a search with a learned potential. It's the lowest structure found in which the adsorbate stays whole, and its reactions, which may lead lower, weren't searched for. In that functional it lies at -4.74 eV from the clean slab and the free adsorbate.", "series": ["Core levels after adsorption of the compounds M(NMe2)4 on bare GaN(10-10), changing the central atom M", "Core levels after adsorption of Sn(NMe2)4 on the bare nonpolar faces of hexagonal semiconductors, changing the compound"], "slab": "The slab was cut from the bulk crystal, with 4 bilayers and a bare, relaxed back. The lowest 2 are held. Here its cell has 48 Ga, 52 N, Sn, 8 C and 24 H in all, on 0.99 nm², which makes 1.01 of the added species per nm².", "definition": "A binding energy is the energy that takes one electron out of that atom's core shell, with the other electrons relaxed and the nuclei held, as in the main line of an X-ray photoelectron spectrum (XPS). It counts from the clean face's vacuum level, with the substrate's own lines held where they are on the clean face, as spectra are aligned in practice. A measured spectrum counts from the sample's Fermi level, and so lies several eV lower, so it's the distances between the lines here, the substrate's included, that compare with one. A shift is this line less the other, so that a positive one is a higher binding energy. Its initial-state part is the change in the depth of the shell's Kohn–Sham level without a hole, and its final-state part is the rest, which is negative where the hole is better screened. Satellites, multiplets and vibrations are left out.", "method": "Plane-wave PAW DFT in VASP 6.6.1, in r²SCAN, HSE06 and PBEsol, all on that one structure, with a cutoff of 450 eV, real-space projectors, Gaussian smearing of 0.05 eV, the Γ point, and the Coulomb kernel cut off across the vacuum. The PAW files are Ga_d, N_GW, Sn_d, C and H. Each energy is the difference of two self-consistent total energies, with and without the hole (ΔSCF). The hole is spherical and has no spin, and the rest of the core is frozen. The runs have no spin. The electron leaves the slab. Our own classical correction turns the thin slab, with a hole in every cell, into a thick solid with one hole. It treats the hole as a charge in a layered dielectric (after Komsa and Pasquarello, Phys. Rev. Lett. 110, 095505, 2013), whose permittivity is the slab's own answer to a field in r²SCAN. With a hole the bands' fillings are held, with few or no empty bands, so VASP's warnings of too few bands and of their order are expected. The energy is minimised until a step gains under 3 meV, or for at most 16 steps (twice, if those still gain over 30), in PBEsol from the ground state's orbitals, and then in each other functional from the last one's. That aims at the state which grows out of the ground state, though where the hole pulls an empty level down, electrons can drift into it. Charges are Bader's, from critic2, and count the hole's own. They're only a rough guide to a shift, since a hole makes its atom's basin swell, and the border between two atoms of one element moves easily. So a species' gain of Bader electrons overstates what the hole draws from the slab, most of all where its atom is bonded to the surface. A bond here is a distance within about 0.4 Å of the sum of two covalent radii.", "scale": "The calculation gives only differences, so each functional is made to match one measured line of each element, which no shift depends on: Sn 3d5/2 at 484.9 eV from the Fermi level in white tin (as given by the X-Ray Data Booklet), with HSE06 made to match r²SCAN on SnMe4 gas instead; N 1s at 405.52 eV in NH3 gas (as given by Jana and Herbert, 2023); C 1s at 290.84 eV in CH4 gas (as given by Wang and Chong, 2025); Ga 2p3/2 at 1116.4 eV from the Fermi level in gallium (as given by the X-Ray Data Booklet), with HSE06 made to match r²SCAN on GaMe3 gas instead. ", "known_errors": "Our lab check was on OH, water and small molecules on oxides, half of them on TiO₂. r²SCAN missed 14 measured shifts between two lines of one element in one sample by 0.30 eV on average, or 11% of their mean size (HSE06 by 0.31 eV and PBEsol by 0.29 eV), and by 1.1 at most, and had the right sign in 14 of the 14 of 0.2 eV or more. It missed 4 distances between lines of unlike elements by 0.34 eV on average, or 0.16% (HSE06 by 0.26 eV and PBEsol by 0.53 eV), and by 0.5 at most. That met our own marks. It had no case like this one, with such a species on this sort of substrate, so these values' errors may be larger. The scale of Sn and Ga is set in a metallic crystal, and carries over to other materials less well. On such scales r²SCAN's binding energies of gases were off from measurements by -0.1 to +0.1 eV for Sn, -1.2 to -0.3 eV for Ti, -1.1 to -0.3 eV for Cr, +0.3 to +0.4 eV for Fe and +0.2 to +0.9 eV for Co (at most 0.3%), and no other element was tested. A distance between such a line and another element's has that error too, and shifts between like compounds should be surer. On the molecules by which we chose the PAW files, r²SCAN's shifts differed on average from those of all-electron PySCF, whose whole core relaxes, by 0.03 eV for Sn (1%; 5 molecules; 0.17 eV in the final-state part alone), 0.04 eV for N (1%; 8 molecules; 0.02 eV in the final-state part alone), 0.05 eV for C (1%; 10 molecules; 0.03 eV in the final-state part alone) and 0.04 eV for Ga (2%; 4 molecules; 0.29 eV in the final-state part alone). In tests on a few insulators and semiconductors, a line moved by 0.03 eV on average and 0.16 at most with the holes twice as far apart, at the same coverage (21 holes, in PBEsol); by 0.03 eV on average and 0.10 at most with a thicker slab (9 holes, in PBEsol); by 0.01 eV on average and 0.08 at most with a finer k-mesh (15 holes, in PBEsol); by 0.03 eV on average and 0.13 at most with a cutoff of 600 eV and exact projectors (9 holes, in r²SCAN). Between our thin slabs of one compound, the distance of the substrate's own lines from each other varies by up to about 0.4 eV (0.7 in SrTiO₃). No shift of a surface species from a free molecule was checked against measurements, and such a one also has the error of the face's vacuum level. The lines are for this coverage, and include the field of the species in the other cells. In three PBEsol tests outside metals, a quarter of the coverage moved a line by 0.14 to 0.37 eV, or 14 to 27% of the species' change to the vacuum level. A line also depends on its structure: bonds 0.02 Å shorter moved one molecule's Hf 4f by 0.22 eV.", "substrate": {"about": "Its own lines are of a hole on one atom near the clean slab's middle, which is only 5 Å under its outermost atoms, moved by their initial-state shifts to the mean of that element's atoms there.", "binding_energy_eV": {"Ga 2p3/2": {"r²SCAN": 1121.56, "HSE06": 1121.52, "PBEsol": 1121.49}, "N 1s": {"r²SCAN": 401.79, "HSE06": 401.79, "PBEsol": 402.08}}, "electronic_permittivity_in_the_slab's_middle_in_r²SCAN": 5.9, "change_of_the_vacuum_level_from_the_clean_face's_in_r²SCAN_eV": -0.93}, "lines": [{"line": "Sn 3d5/2", "atom": "Sn1", "which_is": "Sn in Sn(NMe2)4, bonded to 4 N, and to N of the surface", "atoms_like_it_with_itself": 1, "bond_lengths_ang": {"N": [2.03, 2.04, 2.32, 2.39], "surface N": [2.12]}, "height_over_the_clean_face's_outermost_heavy_atom_ang": 2.2, "binding_energy_eV": {"r²SCAN": 491.51, "HSE06": 491.61, "PBEsol": 491.29}, "shifts": [{"from": "free Sn(NMe2)4's Sn bonded to 4 N", "eV": {"r²SCAN": 0.03, "HSE06": 0.02, "PBEsol": -0.04}, "initial-state_part_in_r²SCAN_eV": 1.31, "final-state_part_in_r²SCAN_eV": -1.28}], "in_r²SCAN": {"bader_charge_without_and_with_the_hole_e": [2.12, 2.28], "species'_gain_of_bader_electrons_with_the_hole": 0.33, "correction_for_the_hole's_images_already_included_eV": 3.69}}, {"line": "N 1s", "atom": "N2", "which_is": "N in Sn(NMe2)4, bonded to 2 C and Sn, and to Ga of the surface", "atoms_like_it_with_itself": 2, "bond_lengths_ang": {"C": [1.47, 1.47], "Sn": [2.39], "surface Ga": [1.96]}, "height_over_the_clean_face's_outermost_heavy_atom_ang": 1.9, "binding_energy_eV": {"r²SCAN": 403.55, "HSE06": 403.56, "PBEsol": 403.7}, "shifts": [{"from": "the substrate's own line", "eV": {"r²SCAN": 1.76, "HSE06": 1.77, "PBEsol": 1.62}, "initial-state_part_in_r²SCAN_eV": 1.01, "final-state_part_in_r²SCAN_eV": 0.75}, {"from": "free Sn(NMe2)4's N bonded to 2 C and Sn", "eV": {"r²SCAN": 0.17, "HSE06": 0.11, "PBEsol": 0.15}, "initial-state_part_in_r²SCAN_eV": 1.56, "final-state_part_in_r²SCAN_eV": -1.39}], "in_r²SCAN": {"bader_charge_without_and_with_the_hole_e": [-1.26, -1.2], "species'_gain_of_bader_electrons_with_the_hole": 0.29, "range_of_the_like_atoms'_initial-state_shifts_from_this_one_eV": [0.0, 0.19], "correction_for_the_hole's_images_already_included_eV": 3.64}}, {"line": "C 1s", "atom": "C3", "which_is": "C in Sn(NMe2)4, bonded to 3 H and N", "atoms_like_it_with_itself": 8, "bond_lengths_ang": {"H": [1.09, 1.1, 1.1], "N": [1.44]}, "height_over_the_clean_face's_outermost_heavy_atom_ang": 4.4, "binding_energy_eV": {"r²SCAN": 290.86, "HSE06": 290.85, "PBEsol": 290.81}, "shifts": [{"from": "free Sn(NMe2)4's C bonded to 3 H and N", "eV": {"r²SCAN": -0.11, "HSE06": -0.13, "PBEsol": -0.13}, "initial-state_part_in_r²SCAN_eV": 0.93, "final-state_part_in_r²SCAN_eV": -1.04}], "in_r²SCAN": {"bader_charge_without_and_with_the_hole_e": [0.42, -0.74], "species'_gain_of_bader_electrons_with_the_hole": 0.2, "range_of_the_like_atoms'_initial-state_shifts_from_this_one_eV": [-0.29, 0.28], "correction_for_the_hole's_images_already_included_eV": 4.02}}, {"line": "N 1s", "atom": "N4", "which_is": "N in Sn(NMe2)4, bonded to 2 C and Sn", "atoms_like_it_with_itself": 2, "bond_lengths_ang": {"C": [1.44, 1.45], "Sn": [2.04]}, "height_over_the_clean_face's_outermost_heavy_atom_ang": 3.6, "binding_energy_eV": {"r²SCAN": 403.02, "HSE06": 403.04, "PBEsol": 403.17}, "shifts": [{"from": "the substrate's own line", "eV": {"r²SCAN": 1.23, "HSE06": 1.26, "PBEsol": 1.09}, "initial-state_part_in_r²SCAN_eV": 0.18, "final-state_part_in_r²SCAN_eV": 1.05}, {"from": "free Sn(NMe2)4's N bonded to 2 C and Sn", "eV": {"r²SCAN": -0.36, "HSE06": -0.4, "PBEsol": -0.38}, "initial-state_part_in_r²SCAN_eV": 0.73, "final-state_part_in_r²SCAN_eV": -1.09}], "in_r²SCAN": {"bader_charge_without_and_with_the_hole_e": [-1.3, -1.19], "species'_gain_of_bader_electrons_with_the_hole": 0.24, "range_of_the_like_atoms'_initial-state_shifts_from_this_one_eV": [0.0, 0.06], "correction_for_the_hole's_images_already_included_eV": 3.88}}, {"line": "Ga 2p3/2", "atom": "Ga5", "which_is": "surface Ga bonded to 3 N, and to N of the species", "atoms_like_it_with_itself": 1, "bond_lengths_ang": {"N": [1.86, 1.96, 1.96], "species N": [2.01]}, "height_over_the_clean_face's_outermost_heavy_atom_ang": 0.0, "binding_energy_eV": {"r²SCAN": 1121.55, "HSE06": 1121.53, "PBEsol": 1121.45}, "shifts": [{"from": "the substrate's own line", "eV": {"r²SCAN": -0.01, "HSE06": 0.02, "PBEsol": -0.04}, "initial-state_part_in_r²SCAN_eV": -0.09, "final-state_part_in_r²SCAN_eV": 0.08}], "in_r²SCAN": {"bader_charge_without_and_with_the_hole_e": [1.62, 1.93], "correction_for_the_hole's_images_already_included_eV": 3.43}}, {"line": "Ga 2p3/2", "atom": "Ga6", "which_is": "surface Ga bonded to 3 N, and to N of the species", "atoms_like_it_with_itself": 1, "bond_lengths_ang": {"N": [1.92, 1.92, 1.96], "species N": [1.96]}, "height_over_the_clean_face's_outermost_heavy_atom_ang": 0.0, "binding_energy_eV": {"r²SCAN": 1121.98, "HSE06": 1121.97, "PBEsol": 1121.85}, "shifts": [{"from": "the substrate's own line", "eV": {"r²SCAN": 0.42, "HSE06": 0.45, "PBEsol": 0.36}, "initial-state_part_in_r²SCAN_eV": 0.35, "final-state_part_in_r²SCAN_eV": 0.07}], "in_r²SCAN": {"bader_charge_without_and_with_the_hole_e": [1.63, 1.94], "correction_for_the_hole's_images_already_included_eV": 3.44}}, {"line": "N 1s", "atom": "N7", "which_is": "surface N bonded to 3 Ga, and to Sn of the species", "atoms_like_it_with_itself": 1, "bond_lengths_ang": {"Ga": [1.95, 1.96, 1.96], "species Sn": [2.12]}, "height_over_the_clean_face's_outermost_heavy_atom_ang": 0.1, "binding_energy_eV": {"r²SCAN": 401.95, "HSE06": 402.03, "PBEsol": 402.18}, "shifts": [{"from": "the substrate's own line", "eV": {"r²SCAN": 0.16, "HSE06": 0.24, "PBEsol": 0.1}, "initial-state_part_in_r²SCAN_eV": 0.22, "final-state_part_in_r²SCAN_eV": -0.06}], "in_r²SCAN": {"bader_charge_without_and_with_the_hole_e": [-1.58, -1.34], "correction_for_the_hole's_images_already_included_eV": 3.48}}], "agreement_of_the_functionals": {"shifts_whose_sign_they_agree_on": 7, "shifts_whose_sign_they_disagree_on": 0, "other_shifts_within_0.1_eV_of_zero_in_one_or_more": 2, "their_mean_span": "0.09 eV, or 18% of the shifts' mean size"}, "clean_face's_top_atoms'_binding_energies_in_r²SCAN_eV": ["N bonded to 3 Ga, 0.0 Å deep: 400.98", "Ga bonded to 3 N, 0.3 Å deep: 1122.21", "Ga bonded to 4 N, 0.8 Å deep: 1121.22", "N bonded to 4 Ga, 0.9 Å deep: 402.21"], "structure": {"about": "In Å, with z along the outward normal. The atoms with lines are numbered, and the rest of the species and the slab's nearest atoms follow.", "cell_ang": [[10.845, 0.0, 0.0], [-4.937, 9.095, 0.0], [0.0, 0.0, 25.0]], "atoms": ["Sn1 0.00 0.00 0.00", "N2 1.14 -2.08 -0.22", "C3 2.00 0.33 2.25", "N4 -1.18 -0.79 1.47", "Ga5 -1.55 2.60 -2.15", "Ga6 0.98 -2.00 -2.17", "N7 0.03 -0.28 -2.10", "C 2.15 2.14 0.70", "N 1.45 0.93 1.06", "H 3.23 1.96 0.56", "H 2.03 2.92 1.48", "H 1.79 2.54 -0.25", "H 1.48 -0.60 2.50", "H 1.91 1.00 3.12", "H 3.07 0.09 2.13", "C -2.31 -1.67 1.28", "C -1.22 -0.14 2.77", "H -2.39 -2.00 0.24", "H -3.26 -1.16 1.52", "H -2.24 -2.55 1.94", "H -1.04 -0.87 3.58", "H -0.46 0.64 2.85", "H -2.20 0.32 2.97", "C 2.54 -2.08 0.22", "C 0.46 -3.25 0.36", "H 3.11 -2.90 -0.24", "H 3.02 -1.13 -0.03", "H 2.60 -2.20 1.31", "H 0.98 -4.17 0.08", "H -0.57 -3.31 0.00", "H 0.42 -3.16 1.45", "C -0.97 3.02 0.58", "N -1.34 1.87 -0.28", "C -2.70 1.46 0.14", "H -0.07 3.51 0.20", "H -0.78 2.69 1.60", "H -1.77 3.76 0.57", "H -2.98 0.51 -0.35", "H -3.43 2.24 -0.11", "H -2.74 1.28 1.21", "N -2.43 4.24 -2.14", "N 2.67 -1.84 -3.07", "N -0.10 -3.33 -3.04", "Ga -1.69 -0.50 -3.01", "Ga 1.15 1.03 -3.02", "N 0.20 2.71 -3.03", "N -2.58 1.21 -3.07", "N -2.73 -1.81 -2.14", "N 2.83 1.19 -2.19", "Ga -4.36 1.17 -2.45", "Ga 3.69 -0.39 -2.45", "N -5.23 2.74 -2.15", "Ga -1.88 -3.40 -2.45", "Ga 1.21 4.19 -2.43", "Ga -1.35 5.53 -2.97", "N 0.36 5.77 -2.15", "Ga -4.10 4.04 -2.96", "Ga 2.35 -1.26 -4.92", "Ga -0.41 -2.76 -4.92", "Ga -0.13 3.30 -4.91", "Ga -2.89 1.81 -4.92", "N -1.34 -1.05 -4.87", "N 1.42 0.45 -4.88", "Ga -6.91 2.52 -2.96"]}, "run_times": ["the ground state of a slab in VASP, in PBEsol and then r²SCAN and then HSE06, with its answer to a field (133 atoms): 1,927 s on 16 vCPUs (AMD EPYC).", "a core hole of a slab in VASP, in PBEsol and then r²SCAN and then HSE06, 7 runs (133 atoms): 1,087 to 1,503 s each on 16 vCPUs (AMD EPYC, Intel Xeon)."]}